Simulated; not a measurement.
{"formula": "Ni", "space_group": "Fm-3m", "property": "the elastic constants, and the bulk, shear and Young's moduli", "method": {"name": "small strains, starting from the crystal as relaxed in rev-vdW-DF2", "program": "VASP 6.6.1", "run_in": "rev-vdW-DF2", "as_run": ["VASP strained the relaxed crystal, in rev-vdW-DF2."], "in_general": "The cell is strained slightly along each independent direction, its atoms are relaxed, and the elastic constants are read from the stresses, in the ground state's own method and magnetic order. The moduli are Hill's means for a dense polycrystal at 0 K. They say how a perfect crystal gives at first, and nothing of when it yields or breaks. Our DFT code, VASP or ABINIT gives the forces and stresses, and our own scripts fit the constants to them. Outside our DFT code they also relax the atoms, and they correct VASP's stress for its cutoff."}, "notes": ["VASP strained the relaxed crystal, in rev-vdW-DF2."], "values": {"bulk_modulus_in_GPa": 211, "shear_modulus_in_GPa": 99, "Young's_modulus_in_GPa": 257}, "structure": {"cell": {"a": 3.494}, "sites": [["Ni", "4a", 0, 0, 0]], "relaxed_in": "rev-vdW-DF2", "starting_structure": "a measured one from the Crystallography Open Database"}, "notes_on_the_results": {"notes": ["Elastic constants in GPa (atoms relaxed under strains of about 2%): C₁₁ = 294, C₁₂ = 170, C₄₄ = 135.", "A polycrystal, by Hill's mean: bulk modulus 211 GPa, shear modulus 99.1 GPa, Young's modulus 257 GPa, Poisson's ratio 0.30."]}, "run_times": {"this_calculation": ["The learned potential PET-OMat, finite-difference Hessian to precondition DFT's relaxation, 3 runs (1 atom): 1 s each on 4 vCPUs (Intel Xeon), summing to 3 s.", "VASP, rev-vdW-DF2 relaxation in a fixed cell for the elastic constants, 3 runs (1 atom, 33×33×33 k-mesh, spin-polarised, 1 step): 72 s to 4.5 min each on 16 vCPUs, summing to 9.8 min.", "Together these used 2.6 vCPU-hours."]}}